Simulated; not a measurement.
{"formula": "Ca2Rh4GeAs3", "space_group": "P-4m2", "property": "relaxed structure and formation energy", "method": {"name": "r²SCAN", "program": "dft", "known_error": "On compounds other than oxides and halides in our tests, it missed measured formation enthalpies by 0.06 eV per atom and volumes by 1.6% on average. Its competing phases and elements may have used any of our builds. Put on one zero, their energies agreed within 0.13 meV per atom in nine of ten, but about one magnetic run in fifty ended in another state."}, "notes": ["A learned potential took the relaxation's first steps, and DFT finished it. No distortion of lower symmetry was looked for, except any that an order of spins or orbitals brings, so the crystal may be unstable against one.", "The hull is built from a list of measured and predicted phases of these elements, in the same method. Most of those were relaxed by a learned potential and then loosely by DFT, which in a few left the potential's cell as it was.", "In our tests the cohesive energies of 22 transition metals missed by 0.4 eV per atom on average, and a compound carries its elements' errors in proportion.", "The states at the Fermi level are averaged over about 0.1 eV.", "A label such as Rh1 counts that element's sites, in the structure's order.", "Our list of phases has no other structure of this formula, so none was compared."], "structure": {"cell": {"a": 4.171, "c": 10.195}, "sites": [["Ca", "2g", 0, 0.5, 0.2539], ["Rh", "1a", 0, 0, 0], ["Rh", "1b", 0.5, 0.5, 0], ["Rh", "2g", 0, 0.5, 0.6272], ["Ge", "1c", 0.5, 0.5, 0.5], ["As", "1d", 0, 0, 0.5], ["As", "2g", 0, 0.5, 0.8649]], "relaxed_in": "r²SCAN", "before_relaxation": {"source": "a calculated one from the Alexandria database", "space_group": "P-4m2", "cell": {"a": 4.201, "c": 10.313}, "sites": [["Ca", "2g", 0, 0.5, 0.2545], ["Rh", "1a", 0, 0, 0], ["Rh", "1b", 0.5, 0.5, 0], ["Rh", "2g", 0, 0.5, 0.6288], ["Ge", "1c", 0.5, 0.5, 0.5], ["As", "1d", 0, 0, 0.5], ["As", "2g", 0, 0.5, 0.8654]]}}, "values": {"formation_energy_eV_per_atom": -0.835, "energy_above_hull_meV_per_atom": 46, "cohesive_energy_eV_per_atom": 4.68, "band_gap_eV": 0.0, "states_at_fermi_level_per_eV_per_atom": 0.4, "unenhanced_sommerfeld_coefficient_mJ_per_K2_per_mol_of_atoms": 0.94, "density_g_per_cm3": 7.39, "volume_Å3_per_atom": 17.74, "magnetic_order": "none", "dimensions_of_bonding": 3, "is_polar": false, "nearest_neighbours_Å": {"Rh–As": 2.42, "Rh–Ge": 2.46, "Ca–As": 3.19}, "neighbours": {"Ca": "6 As (4 at 3.19 and 2 at 3.26 Å), 4 Rh at 3.19 Å and 2 Ge at 3.26 Å [CaAs₆ trigonal prism]", "Rh1 and Rh2": "4 As at 2.50 Å and 4 Rh at 2.95 Å [RhAs₄ tetrahedron]", "Rh3": "3 As (1 at 2.42 and 2 at 2.46 Å) and 2 Ge at 2.46 Å [RhAs₃, flat, with angles of 116 and 122°]", "Ge": "4 Rh at 2.46 Å, 4 As at 2.95 Å and 4 Ca at 3.26 Å", "As1": "4 Rh at 2.46 Å, 4 Ge at 2.95 Å and 4 Ca at 3.26 Å", "As2": "5 Rh (1 at 2.42 and 4 at 2.50 Å) and 4 Ca at 3.19 Å"}, "lowest_mixture_of_other_formulas": [{"formula": "CaRh6GeAs3", "space_group": "P-6m2", "share_of_atoms": 0.66, "formation_energy_eV_per_atom": -0.735, "structure_is_by_analogy": true}, {"formula": "CaAs", "space_group": "P-62m", "share_of_atoms": 0.24, "formation_energy_eV_per_atom": -1.288, "structure_is_from": "the Materials Project"}, {"formula": "CaRh2Ge2", "space_group": "I4/mmm", "share_of_atoms": 0.1, "formation_energy_eV_per_atom": -0.867, "structure_is_from": "the Materials Project"}], "energy_above_that_mixture_meV_per_atom": 46}, "notes_on_the_results": {"notes": ["Through its 6 As, Ca shares faces with 2 Ca, edges with 2 Ca, 9 Rh and 2 Ge, and corners with 8 Ca (Ca–As–Ca 126 to 135°), 10 Rh and 4 Ge. Through their 4 As, Rh1 and Rh2 each share edges with 4 Ca and 4 Rh, and corners with 8 Ca and 8 Rh (Rh–As–Rh 113 to 123°). Through its 3 As, Rh3 shares edges with 5 Ca and 2 Ge, and corners with 2 Ca, 10 Rh (Rh–As–Rh 106 to 123°) and 4 Ge. Through its 4 As, Ge shares edges with 4 Ca, 4 Rh and 4 Ge, and corners with 8 Ca, 8 Rh and 4 Ge (Ge–As–Ge 180°).", "The formation energy is relative to fcc Ca, fcc Rh, diamond Ge and black As (not its usual form).", "No lower state came from starting with parallel or opposed spins."]}, "run_times": {"relaxation_and_ground_state": ["The learned potential PET-MAD, first guess at the structure, which DFT may not use (10 atoms): 10 s on 4 vCPUs (AMD EPYC).", "r²SCAN single point, 9 runs (10 atoms): from 13 s (196 k-points, light settings) to 27 s (486 k-points) on 4 vCPUs (AMD EPYC), summing to 3.1 min.", "r²SCAN single point, 3 runs (20 atoms, spin-polarised, light settings): from 22 s (98 k-points) to 36 s (128 k-points) on 16 vCPUs (AMD EPYC), summing to 85 s.", "r²SCAN relaxation, 2 runs (10 atoms): 12 s (256 k-points, 5 steps) and 15 s (486 k-points, 4 steps) on 16 vCPUs (AMD EPYC).", "r²SCAN single point with band energies (10 atoms, 256 k-points, bands at 126 k-points): 15 s on 16 vCPUs (AMD EPYC).", "Together these used 47 vCPU-minutes."]}}